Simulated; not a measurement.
{"series": "Ions by the loss of Cl from MCl3(NH2), in the gas", "what_changes": "the central atom, M", "about": "These values are gathered from the members' own records, and the series may have further members that aren't given here. A pair of members is compared in the methods that have both. The methods disagree on it if two put it in opposite orders, each by more than any stated margin, and it's otherwise too close to tell if one is within that margin. Signs are counted likewise. A percentage is null where the mean size is within the margin. Agreement between methods doesn't show that they're right.", "quantities": [{"quantity": "the threshold at 0 K of dissociative attachment, with the electron on what is lost, in eV", "methods_and_checks": ["A threshold is the least energy that an electron has to bring for the parts at rest, with no barrier or resonance calculated, and a negative one means that the step gives out energy. Single points in PySCF, in a triple-zeta basis with diffuse functions (quadruple zeta for CCSD(T)), on ωB97X-D3(BJ) structures, with a shared spin–orbit shift and, unless the value is vertical, zero-point energy. A member may never have been made. Each ion has the lowest form that any start reached. Other isomers weren't searched for, and may lie lower. Thresholds of attachment aren't checked against measurements."], "members": [{"member": "e⁻ + TiCl3(NH2) → TiCl2(NH2) + Cl⁻", "note": "ωB97M-V is 0.37 eV from CCSD(T) for this value, so the main value is unsure.", "ωB97M-V": 0.21, "PBE0-D3(BJ)": 0.43, "r²SCAN-D4": 0.7, "B2GP-PLYP-D3(BJ)": 0.63, "CCSD(T)": 0.59}, {"member": "e⁻ + ZrCl3(NH2) → ZrCl2(NH2) + Cl⁻", "ωB97M-V": 1.36, "PBE0-D3(BJ)": 1.4, "r²SCAN-D4": 1.41, "B2GP-PLYP-D3(BJ)": 1.49, "CCSD(T)": 1.43}, {"member": "e⁻ + HfCl3(NH2) → HfCl2(NH2) + Cl⁻", "ωB97M-V": 1.7, "PBE0-D3(BJ)": 1.7, "r²SCAN-D4": 1.7, "B2GP-PLYP-D3(BJ)": 1.8, "CCSD(T)": 1.72}, {"member": "e⁻ + TaCl3(NH2) → TaCl2(NH2) + Cl⁻", "note": "The methods disagree on the spin of TaCl2(NH2): the triplet is lower in PBE0-D3(BJ), by up to 0.06 eV. The relaxed TaCl2(NH2) is taken as the singlet in every method. In ωB97M-V, TaCl2(NH2) is a mixture of spins (⟨S²⟩ is 0.53, against 0.00 for a pure singlet), and no energy is corrected for that.", "ωB97M-V": 0.82, "PBE0-D3(BJ)": 0.99, "r²SCAN-D4": 0.94, "B2GP-PLYP-D3(BJ)": 0.98, "CCSD(T)": 0.88}, {"member": "e⁻ + MoCl3(NH2) → MoCl2(NH2) + Cl⁻", "ωB97M-V": -0.27, "PBE0-D3(BJ)": -0.14, "r²SCAN-D4": 0.01, "B2GP-PLYP-D3(BJ)": -0.07, "CCSD(T)": -0.21}, {"member": "e⁻ + WCl3(NH2) → WCl2(NH2) + Cl⁻", "ωB97M-V": 0.18, "PBE0-D3(BJ)": 0.24, "r²SCAN-D4": 0.32, "B2GP-PLYP-D3(BJ)": 0.32, "CCSD(T)": 0.16}, {"member": "e⁻ + RuCl3(NH2) → RuCl2(NH2) + Cl⁻", "ωB97M-V": -1.01, "PBE0-D3(BJ)": -0.86, "r²SCAN-D4": -0.67, "B2GP-PLYP-D3(BJ)": -0.72, "CCSD(T)": -0.84}, {"member": "e⁻ + IrCl3(NH2) → IrCl2(NH2) + Cl⁻", "note": "In the reference determinant of B2GP-PLYP-D3(BJ), IrCl3(NH2) is a mixture of spins (⟨S²⟩ is 1.12, against 0.75 for a pure doublet), which makes B2GP-PLYP-D3(BJ) less sure.", "ωB97M-V": -1.25, "PBE0-D3(BJ)": -1.06, "r²SCAN-D4": -0.85, "B2GP-PLYP-D3(BJ)": -1.35, "CCSD(T)": -1.2}, {"member": "e⁻ + SiCl3(NH2) → SiCl2(NH2) + Cl⁻", "ωB97M-V": 1.25, "PBE0-D3(BJ)": 1.12, "r²SCAN-D4": 1.04, "B2GP-PLYP-D3(BJ)": 1.17, "CCSD(T)": 1.24}, {"member": "e⁻ + GeCl3(NH2) → GeCl2(NH2) + Cl⁻", "ωB97M-V": 0.27, "PBE0-D3(BJ)": 0.27, "r²SCAN-D4": 0.17, "B2GP-PLYP-D3(BJ)": 0.33, "CCSD(T)": 0.39}, {"member": "e⁻ + SnCl3(NH2) → SnCl2(NH2) + Cl⁻", "ωB97M-V": 0.03, "PBE0-D3(BJ)": -0.01, "r²SCAN-D4": -0.1, "B2GP-PLYP-D3(BJ)": 0.03, "CCSD(T)": 0.11}], "agreement": {"margin": 0.05, "all methods": {"on_each_member's_sign": {"agree": 9, "disagree": 1, "too_close_to_tell": 1}, "on_each_pair's_order": {"agree": 50, "disagree": 3, "too_close_to_tell": 2}}, "PBE0-D3(BJ) against ωB97M-V": {"on_each_member's_sign": {"agree": 10, "disagree": 0, "too_close_to_tell": 1}, "on_each_pair's_order": {"agree": 52, "disagree": 1, "too_close_to_tell": 2}, "mean_difference": 0.0718, "mean_absolute_difference_as_percent_of_the_mean_size": 13.5, "mean_absolute_difference_in_changes_between_members_as_percent_of_their_mean_size": 11.7}, "r²SCAN-D4 against ωB97M-V": {"on_each_member's_sign": {"agree": 9, "disagree": 0, "too_close_to_tell": 2}, "on_each_pair's_order": {"agree": 51, "disagree": 3, "too_close_to_tell": 1}, "mean_difference": 0.125, "mean_absolute_difference_as_percent_of_the_mean_size": 27.1, "mean_absolute_difference_in_changes_between_members_as_percent_of_their_mean_size": 24.9}, "B2GP-PLYP-D3(BJ) against ωB97M-V": {"on_each_member's_sign": {"agree": 10, "disagree": 0, "too_close_to_tell": 1}, "on_each_pair's_order": {"agree": 52, "disagree": 1, "too_close_to_tell": 2}, "mean_difference": 0.12, "mean_absolute_difference_as_percent_of_the_mean_size": 20.1, "mean_absolute_difference_in_changes_between_members_as_percent_of_their_mean_size": 16.2}, "CCSD(T) against ωB97M-V": {"on_each_member's_sign": {"agree": 10, "disagree": 0, "too_close_to_tell": 1}, "on_each_pair's_order": {"agree": 52, "disagree": 1, "too_close_to_tell": 2}, "mean_difference": 0.0891, "mean_absolute_difference_as_percent_of_the_mean_size": 12.5, "mean_absolute_difference_in_changes_between_members_as_percent_of_their_mean_size": 10.1}}}, {"quantity": "the threshold at 0 K of dissociative ionisation, in eV", "methods_and_checks": ["A threshold is the least energy that an electron has to bring for the parts at rest, with no barrier or resonance calculated, and a negative one means that the step gives out energy. Single points in PySCF, in a triple-zeta basis with diffuse functions (quadruple zeta for CCSD(T)), on ωB97X-D3(BJ) structures, with a shared spin–orbit shift and, unless the value is vertical, zero-point energy. A member may never have been made. Each ion has the lowest form that any start reached. Other isomers weren't searched for, and may lie lower. The check that follows covers only the members that are marked as within it. On 16 measured thresholds of dissociative ionisation (of halomethanes, three hydrides and three carbonyls), ωB97M-V is off by a mean of 0.25 eV (2.1%), which passes the limit of 3% that was set beforehand, as do its trends."], "members": [{"member": "e⁻ + TiCl3(NH2) → TiCl2(NH2)⁺ + Cl + 2 e⁻", "ωB97M-V": 12.06, "PBE0-D3(BJ)": 12.05, "r²SCAN-D4": 12.11, "B2GP-PLYP-D3(BJ)": 12.04, "CCSD(T)": 12.11}, {"member": "e⁻ + ZrCl3(NH2) → ZrCl2(NH2)⁺ + Cl + 2 e⁻", "ωB97M-V": 12.09, "PBE0-D3(BJ)": 12.03, "r²SCAN-D4": 12.07, "B2GP-PLYP-D3(BJ)": 12.11, "CCSD(T)": 12.12}, {"member": "e⁻ + HfCl3(NH2) → HfCl2(NH2)⁺ + Cl + 2 e⁻", "ωB97M-V": 12.37, "PBE0-D3(BJ)": 12.3, "r²SCAN-D4": 12.38, "B2GP-PLYP-D3(BJ)": 12.38, "CCSD(T)": 12.37}, {"member": "e⁻ + TaCl3(NH2) → TaCl2(NH2)⁺ + Cl + 2 e⁻", "ωB97M-V": 11.41, "PBE0-D3(BJ)": 11.37, "r²SCAN-D4": 11.34, "B2GP-PLYP-D3(BJ)": 11.34, "CCSD(T)": 11.31}, {"member": "e⁻ + MoCl3(NH2) → MoCl2(NH2)⁺ + Cl + 2 e⁻", "ωB97M-V": 11.65, "PBE0-D3(BJ)": 11.63, "r²SCAN-D4": 11.66, "B2GP-PLYP-D3(BJ)": 11.63, "CCSD(T)": 11.59}, {"member": "e⁻ + WCl3(NH2) → WCl2(NH2)⁺ + Cl + 2 e⁻", "note": "The singlet of WCl2(NH2)⁺ lies too close to its triplet to be sure of its spin.", "ωB97M-V": 11.47, "PBE0-D3(BJ)": 11.4, "r²SCAN-D4": 11.4, "B2GP-PLYP-D3(BJ)": 11.41, "CCSD(T)": 11.37}, {"member": "e⁻ + RuCl3(NH2) → RuCl2(NH2)⁺ + Cl + 2 e⁻", "note": "In the reference determinant of B2GP-PLYP-D3(BJ), RuCl2(NH2)⁺ is a mixture of spins (⟨S²⟩ is 2.30, against 2.00 for a pure triplet), which makes B2GP-PLYP-D3(BJ) less sure.", "ωB97M-V": 11.33, "PBE0-D3(BJ)": 11.14, "r²SCAN-D4": 11.14, "B2GP-PLYP-D3(BJ)": 11.5, "CCSD(T)": 11.26}, {"member": "e⁻ + IrCl3(NH2) → IrCl2(NH2)⁺ + Cl + 2 e⁻", "note": "In the reference determinant of B2GP-PLYP-D3(BJ), IrCl3(NH2) is a mixture of spins (⟨S²⟩ is 1.12, against 0.75 for a pure doublet), which makes B2GP-PLYP-D3(BJ) less sure.", "ωB97M-V": 11.01, "PBE0-D3(BJ)": 10.93, "r²SCAN-D4": 10.96, "B2GP-PLYP-D3(BJ)": 10.71, "CCSD(T)": 10.94}, {"member": "e⁻ + SiCl3(NH2) → SiCl2(NH2)⁺ + Cl + 2 e⁻", "ωB97M-V": 11.71, "PBE0-D3(BJ)": 11.72, "r²SCAN-D4": 11.72, "B2GP-PLYP-D3(BJ)": 11.64, "CCSD(T)": 11.73}, {"member": "e⁻ + GeCl3(NH2) → GeCl2(NH2)⁺ + Cl + 2 e⁻", "ωB97M-V": 11.52, "PBE0-D3(BJ)": 11.51, "r²SCAN-D4": 11.55, "B2GP-PLYP-D3(BJ)": 11.47, "CCSD(T)": 11.53}, {"member": "e⁻ + SnCl3(NH2) → SnCl2(NH2)⁺ + Cl + 2 e⁻", "ωB97M-V": 11.61, "PBE0-D3(BJ)": 11.56, "r²SCAN-D4": 11.63, "B2GP-PLYP-D3(BJ)": 11.54, "CCSD(T)": 11.62}], "agreement": {"margin": 0.05, "all methods": {"on_each_member's_sign": {"agree": 11, "disagree": 0}, "on_each_pair's_order": {"agree": 45, "disagree": 2, "too_close_to_tell": 8}}, "PBE0-D3(BJ) against ωB97M-V": {"on_each_member's_sign": {"agree": 11, "disagree": 0}, "on_each_pair's_order": {"agree": 50, "disagree": 0, "too_close_to_tell": 5}, "mean_difference": -0.0536, "mean_absolute_difference_as_percent_of_the_mean_size": 0.5, "mean_absolute_difference_in_changes_between_members_as_percent_of_their_mean_size": 12.7}, "r²SCAN-D4 against ωB97M-V": {"on_each_member's_sign": {"agree": 11, "disagree": 0}, "on_each_pair's_order": {"agree": 52, "disagree": 0, "too_close_to_tell": 3}, "mean_difference": -0.0245, "mean_absolute_difference_as_percent_of_the_mean_size": 0.4, "mean_absolute_difference_in_changes_between_members_as_percent_of_their_mean_size": 16.3}, "B2GP-PLYP-D3(BJ) against ωB97M-V": {"on_each_member's_sign": {"agree": 11, "disagree": 0}, "on_each_pair's_order": {"agree": 47, "disagree": 2, "too_close_to_tell": 6}, "mean_difference": -0.0418, "mean_absolute_difference_as_percent_of_the_mean_size": 0.7, "mean_absolute_difference_in_changes_between_members_as_percent_of_their_mean_size": 24.9}, "CCSD(T) against ωB97M-V": {"on_each_member's_sign": {"agree": 11, "disagree": 0}, "on_each_pair's_order": {"agree": 51, "disagree": 0, "too_close_to_tell": 4}, "mean_difference": -0.0255, "mean_absolute_difference_as_percent_of_the_mean_size": 0.4, "mean_absolute_difference_in_changes_between_members_as_percent_of_their_mean_size": 14.3}}}, {"quantity": "the threshold at 0 K of dissociative attachment, with the electron on what remains, in eV", "methods_and_checks": ["A threshold is the least energy that an electron has to bring for the parts at rest, with no barrier or resonance calculated, and a negative one means that the step gives out energy. Single points in PySCF, in a triple-zeta basis with diffuse functions (quadruple zeta for CCSD(T)), on ωB97X-D3(BJ) structures, with a shared spin–orbit shift and, unless the value is vertical, zero-point energy. A member may never have been made. Each ion has the lowest form that any start reached. Other isomers weren't searched for, and may lie lower. Thresholds of attachment aren't checked against measurements."], "members": [{"member": "e⁻ + TiCl3(NH2) → TiCl2(NH2)⁻ + Cl", "note": "ωB97M-V is 0.47 eV from CCSD(T) for this value, so the main value is unsure. CCSD(T) is unsure, since its triples move it by 0.85 eV for this value.", "ωB97M-V": 2.48, "PBE0-D3(BJ)": 2.72, "r²SCAN-D4": 3.19, "B2GP-PLYP-D3(BJ)": 2.96, "CCSD(T)": 2.95}, {"member": "e⁻ + ZrCl3(NH2) → ZrCl2(NH2)⁻ + Cl", "ωB97M-V": 4.02, "PBE0-D3(BJ)": 4.18, "r²SCAN-D4": 4.19, "B2GP-PLYP-D3(BJ)": 4.1, "CCSD(T)": 3.93}, {"member": "e⁻ + HfCl3(NH2) → HfCl2(NH2)⁻ + Cl", "ωB97M-V": 4.35, "PBE0-D3(BJ)": 4.39, "r²SCAN-D4": 4.53, "B2GP-PLYP-D3(BJ)": 4.33, "CCSD(T)": 4.15}, {"member": "e⁻ + TaCl3(NH2) → TaCl2(NH2)⁻ + Cl", "note": "The methods disagree on the spin of TaCl2(NH2)⁻: the quartet is lower in PBE0-D3(BJ) and r²SCAN-D4, by up to 0.06 eV. The relaxed TaCl2(NH2)⁻ is taken as the doublet in every method.", "ωB97M-V": 3.58, "PBE0-D3(BJ)": 3.7, "r²SCAN-D4": 3.78, "B2GP-PLYP-D3(BJ)": 3.58, "CCSD(T)": 3.38}, {"member": "e⁻ + MoCl3(NH2) → MoCl2(NH2)⁻ + Cl", "ωB97M-V": 1.75, "PBE0-D3(BJ)": 1.92, "r²SCAN-D4": 2.16, "B2GP-PLYP-D3(BJ)": 1.98, "CCSD(T)": 1.79}, {"member": "e⁻ + WCl3(NH2) → WCl2(NH2)⁻ + Cl", "note": "The methods disagree on the spin of WCl2(NH2)⁻: the quintet is lower in PBE0-D3(BJ), by up to 0.06 eV. The relaxed WCl2(NH2)⁻ is taken as the triplet in every method.", "ωB97M-V": 2.74, "PBE0-D3(BJ)": 2.88, "r²SCAN-D4": 2.99, "B2GP-PLYP-D3(BJ)": 2.75, "CCSD(T)": 2.55}, {"member": "e⁻ + RuCl3(NH2) → RuCl2(NH2)⁻ + Cl", "ωB97M-V": -0.09, "PBE0-D3(BJ)": 0.23, "r²SCAN-D4": 0.54, "B2GP-PLYP-D3(BJ)": 0.35, "CCSD(T)": 0.12}, {"member": "e⁻ + IrCl3(NH2) → IrCl2(NH2)⁻ + Cl", "note": "In the reference determinant of B2GP-PLYP-D3(BJ), IrCl3(NH2) is a mixture of spins (⟨S²⟩ is 1.12, against 0.75 for a pure doublet), which makes B2GP-PLYP-D3(BJ) less sure.", "ωB97M-V": -0.15, "PBE0-D3(BJ)": 0.2, "r²SCAN-D4": 0.54, "B2GP-PLYP-D3(BJ)": -0.07, "CCSD(T)": -0.02}, {"member": "e⁻ + SiCl3(NH2) → SiCl2(NH2)⁻ + Cl", "ωB97M-V": 2.49, "PBE0-D3(BJ)": 2.54, "r²SCAN-D4": 2.61, "B2GP-PLYP-D3(BJ)": 2.52, "CCSD(T)": 2.51}, {"member": "e⁻ + GeCl3(NH2) → GeCl2(NH2)⁻ + Cl", "ωB97M-V": 0.71, "PBE0-D3(BJ)": 0.81, "r²SCAN-D4": 0.8, "B2GP-PLYP-D3(BJ)": 0.77, "CCSD(T)": 0.79}, {"member": "e⁻ + SnCl3(NH2) → SnCl2(NH2)⁻ + Cl", "ωB97M-V": 0.2, "PBE0-D3(BJ)": 0.23, "r²SCAN-D4": 0.23, "B2GP-PLYP-D3(BJ)": 0.11, "CCSD(T)": 0.19}], "agreement": {"margin": 0.05, "all methods": {"on_each_member's_sign": {"agree": 9, "disagree": 2}, "on_each_pair's_order": {"agree": 49, "disagree": 3, "too_close_to_tell": 3}}, "PBE0-D3(BJ) against ωB97M-V": {"on_each_member's_sign": {"agree": 9, "disagree": 2}, "on_each_pair's_order": {"agree": 51, "disagree": 0, "too_close_to_tell": 4}, "mean_difference": 0.156, "mean_absolute_difference_as_percent_of_the_mean_size": 7.6, "mean_absolute_difference_in_changes_between_members_as_percent_of_their_mean_size": 6.4}, "r²SCAN-D4 against ωB97M-V": {"on_each_member's_sign": {"agree": 9, "disagree": 2}, "on_each_pair's_order": {"agree": 50, "disagree": 3, "too_close_to_tell": 2}, "mean_difference": 0.316, "mean_absolute_difference_as_percent_of_the_mean_size": 15.4, "mean_absolute_difference_in_changes_between_members_as_percent_of_their_mean_size": 14.6}, "B2GP-PLYP-D3(BJ) against ωB97M-V": {"on_each_member's_sign": {"agree": 10, "disagree": 1}, "on_each_pair's_order": {"agree": 52, "disagree": 2, "too_close_to_tell": 1}, "mean_difference": 0.118, "mean_absolute_difference_as_percent_of_the_mean_size": 6.7, "mean_absolute_difference_in_changes_between_members_as_percent_of_their_mean_size": 10.3}, "CCSD(T) against ωB97M-V": {"on_each_member's_sign": {"agree": 9, "disagree": 1, "too_close_to_tell": 1}, "on_each_pair's_order": {"agree": 52, "disagree": 1, "too_close_to_tell": 2}, "mean_difference": 0.0236, "mean_absolute_difference_as_percent_of_the_mean_size": 7.3, "mean_absolute_difference_in_changes_between_members_as_percent_of_their_mean_size": 11.8}}}]}